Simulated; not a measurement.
{"formula": "La4PTe3", "space_group": "Cmmm", "property": "orbital make-up of the electronic states", "method": {"name": "r²SCAN+rVV10, with Löwdin's projections of the states", "program": "our DFT code", "known_error": "In our tests on 61 crystals, our DFT code and VASP agreed within 0.05 eV on a centre and 1 point on a share nine times in ten, but another choice of orbitals often changes a share by 10 to 60% of itself, and typically moves a centre by 0.1 eV, or by 0.3 for an early metal's d and 0.7 for a metal's p."}, "notes": ["Our DFT code projects the states on free atoms' orbitals, made orthogonal by Löwdin's method, and our own script averages over energy, so counts and shares are approximate.", "A shell's centre is the mean energy of the middle 80% of its filled states, over all its element's atoms, and its marks are the means around their 10% and 90% points. Its count includes its share of the bonds, so a formally empty shell has one too.", "Energies are from the Fermi level, and states are counted down to −12 eV, or −17 for La 5d, P 3p, Te 5s and Te 5p. A shell may have gaps between its marks, so its centre is a mean and needn't be a level. Weight in a distant band can pull a mark far out, and the centre too.", "Densities of states are of both spins, and are converged to about 5%, except beside narrow peaks and in dips. Those at the Fermi level are averaged over about 0.1 eV, so beside a steep edge they take in its tail.", "The rest of the states lies in shells that aren't named, such as most elements' outer s, or in no orbital, as between the atoms. Most metals' empty p shells aren't projected on, so their neighbours' counts and shares take in part of that weight.", "The d shell of La is wide enough to take in part of the neighbours' states, so its weight in the filled states and at the Fermi level can be too high.", "The f shell of La is empty in the free atom, so its count is mixed in from other states, and its weight in the filled states and at the Fermi level depends much on the projection.", "These states are calculated without spin–orbit coupling, which would split Te 5p."], "values": {"filled_shells": {"La 5d": {"electrons_per_atom": 2.1, "centre_eV": null, "lower_mark_eV": null, "upper_mark_eV": -0.3}, "La 4f": {"electrons_per_atom": 0.2, "centre_eV": -2.22, "lower_mark_eV": -4.5, "upper_mark_eV": -0.2}, "P 3p": {"electrons_per_atom": 3.8, "centre_eV": -2.8, "lower_mark_eV": -3.6, "upper_mark_eV": -2.4}, "Te 5s": {"electrons_per_atom": 1.6, "centre_eV": -12.01, "lower_mark_eV": -12.4, "upper_mark_eV": -11.7}, "Te 5p": {"electrons_per_atom": 4.4, "centre_eV": -3.77, "lower_mark_eV": -4.7, "upper_mark_eV": -2.8}}, "states_at_the_fermi_level_per_eV_per_atom": 0.48, "mean_states_per_eV_per_atom_in_ranges_from_the_fermi_level": {"−1.5 to 0 eV": 0.25, "−0.3 to 0 eV": 0.41, "0 to 0.3 eV": 0.49, "0 to 1.5 eV": 1.31}, "shares_at_the_fermi_level_percent": {"La 5d": 75, "La 4f": 14, "Te 5p": 5, "P 3p": 1, "the rest": 5}, "states_at_the_fermi_level_per_eV_per_atom_of_its_element": {"La 5d": 0.72, "La 4f": 0.13, "P 3p": 0.046, "Te 5s": 0.003, "Te 5p": 0.066}}, "structure": {"cell": {"a": 9.12, "b": 12.735, "c": 4.442}, "sites": [["La", "4g", 0.2788, 0, 0], ["La", "4j", 0, 0.267, 0.5], ["P", "2c", 0.5, 0, 0.5], ["Te", "2d", 0, 0, 0.5], ["Te", "4e", 0.25, 0.25, 0]], "relaxed_in": "r²SCAN+rVV10", "starting_structure": "a calculated one from the Alexandria database"}, "ground_state": {"method": "r²SCAN+rVV10", "program": "our DFT code", "energy_above_hull_meV_per_atom": 6, "magnetic_order": "none"}, "notes_on_the_results": {"notes": ["Part of La 5d lies far down, among the s bands, which pull its lower mark down to −8.3 eV, and can pull its centre too, which comes out at −2.96 eV, so neither is given as a value.", "Within 1.5 eV of the Fermi level the density of states, per eV and atom and averaged over about 0.1 eV, is highest (6.06) at the upper end of that range. Unaveraged, it is under 0.002, as in a gap or a very light band, from about −1.93 to −1.38 eV."]}, "run_times": {"this_property": ["Our DFT code, r²SCAN+rVV10 single point with density of states (8 atoms, 200 k-points, 1,215-point k-mesh for the density of states): 41 s on 16 vCPUs (Intel Xeon)."]}}